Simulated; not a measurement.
{"formula": "Mn3Ni20P6", "space_group": "Fm-3m", "property": "plasma frequency and Fermi velocity", "method": {"name": "r²SCAN", "program": "The DFT code and BoltzTraP2 26.3.1", "known_error": "In our tests on 28 metals, its plasma frequencies missed the measured ones by 13% in the median and were mostly too high, most of all in the magnets Fe and FeSn, at 1.7 and 2.6 times the measured."}, "notes": ["BoltzTraP2 interpolated the bands from 165 irreducible k-points. The sums over the Fermi surface are at 300 K, without spin–orbit coupling. The plasma frequency is Drude's, unscreened. All electrons are taken to have one mean free path λ, which isn't calculated. Correlations that make electrons heavier are left out.", "These are the figures of the magnetic order that is given, and can change much with that order.", "The remaining notes are on the crystal's structure and ground state.", "r²SCAN can give a metal moments that are too large, or that the real one lacks, and can choose the wrong order."], "values": {"plasma_frequency_eV": 1.51, "rms_fermi_velocity_1e5_m_per_s": 2.21, "resistivity_times_mean_free_path_1e-16_ohm_m2": 51.2, "spin_polarisation_of_current_percent": 38}, "structure": {"cell": {"a": 10.956}, "sites": [["Mn", "4a", 0, 0, 0], ["Mn", "8c", 0.25, 0.25, 0.25], ["Ni", "32f", 0.3828, 0.3828, 0.3828], ["Ni", "48h", 0, 0.1745, 0.1745], ["P", "24e", 0.2644, 0, 0]], "relaxed_in": "r²SCAN", "starting_structure": "a calculated one from the Materials Project"}, "ground_state": {"method": "r²SCAN", "program": "dft", "energy_above_hull_meV_per_atom": 0, "magnetic_order": "ferromagnetic"}, "notes_on_the_results": {"notes": ["The mean plasma frequency is 1.26 eV for the majority spin and 0.84 eV for the minority spin, which add in squares. In these sums the two spins have 0.10 and 0.10 states per eV and atom, with root-mean-square velocities of 2.60 and 1.74 × 10⁵ m/s. With one relaxation time, the current's spin polarisation is 38%, in favour of the majority spin."]}, "run_times": {"this_property": ["r²SCAN single point with band energies, 10 runs (29 atoms, 7×7×7 k-mesh, spin-polarised): from 25 s (bands at 16 k-points) to 2.0 min (bands at 160 k-points) on 16 vCPUs (AMD EPYC), summing to 14 min.", "BoltzTraP2, band interpolation and Boltzmann transport, 4 runs (29 atoms): from 6 s (17 bands, 16 irreducible k-points) to 8 s (18 bands, 165 irreducible k-points) on 4 vCPUs (AMD EPYC), summing to 27 s.", "Together these used 3.9 vCPU-hours."]}}